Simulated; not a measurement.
{"formula": "NaScVBr6", "space_group": "P-31c", "property": "effective masses", "method": {"name": "r²SCAN+U+rVV10 without spin–orbit coupling or phonons, as the bare bands' conductivity masses, averaged over each edge's carriers at 300 K", "program": "The DFT code and BoltzTraP2 26.3.1"}, "notes": ["A carrier's mass is the harmonic mean over directions.", "The distance to the next band is the least at one k-point, among the states within 0.1 eV of the edge.", "A density-of-states mass is that of one band with both spins which would hold as many carriers.", "The moments are held in their order, which a real crystal may have lost at 300 K. Another order, even of nearly the same energy, can halve or double a heavy mass.", "These masses can depend strongly on the U, and with the same U two codes differed by a quarter in one of our tests. Real carriers in such a crystal may hop as small polarons, which are left out.", "Coordinates of k are in the reciprocal axes of the conventional cell.", "The remaining notes are on the crystal's structure and ground state.", "In our tests on five chlorides and bromides, the gap in r²SCAN with a U was up to 1.5 eV too narrow.", "r²SCAN+U+rVV10 can choose the wrong magnetic order, or give one to a crystal that really has none."], "caution": "Some of these results are doubtful; see the notes after them.", "structure": {"cell": {"a": 6.725, "c": 12.827}, "sites": [["Na", "2b", 0, 0, 0], ["Sc", "2c", "1/3", "2/3", 0.25], ["V", "2d", "2/3", "1/3", 0.25], ["Br", "12i", 0.0003, 0.3553, 0.6321]], "relaxed_in": "r²SCAN+U+rVV10 (U = 1 eV on V)", "starting_structure": "a calculated one from the Alexandria database"}, "values": {"electron_mass_mₑ": 9.1, "electron_masses_by_direction_mₑ": {"in the ab plane": 6.5, "along c": 43}, "electron_density_of_states_mass_mₑ": 14, "effective_density_of_conduction_states_at_300_K_per_cm3": 1.3e+21, "conduction_bottom_at": "L", "distance_to_the_next_conduction_band_of_its_spin_eV": 0.0, "distance_to_the_conduction_bottom_of_the_other_spin_eV": 0.02, "hole_mass_mₑ": 8.8, "hole_masses_by_direction_mₑ": {"in the ab plane": 11, "along c": 6.4}, "hole_density_of_states_mass_mₑ": 11, "effective_density_of_valence_states_at_300_K_per_cm3": 9.7e+20, "valence_top_at": "near k = (0.48, −0.08, 0.47)", "distance_to_the_next_valence_band_of_its_spin_eV": 0.0, "distance_to_the_valence_top_of_the_other_spin_eV": 1.45}, "ground_state": {"method": "r²SCAN+U+rVV10", "program": "dft", "energy_above_hull_meV_per_atom": 14, "magnetic_order": "ferromagnetic", "kind_of_order_is_decided_in_this_method": false}, "notes_on_the_results": {"notes": ["Two bands of one spin meet at the conduction bottom, to within 5 meV.", "HSE06 puts the conduction bottom at M, so the electrons' masses may differ from these.", "A check of the slopes at some points suggests that the interpolation makes the holes about 9% too heavy.", "The remaining notes are on the crystal's structure and ground state.", "The magnetic order is undecided, since the lowest states are too close to rank with confidence."], "on_the_method": {"known_error": "We have no test on magnets or on bands as narrow as its electrons' and holes', whose masses depend strongly on the functional and the U, and whose real carriers often hop as small polarons."}}, "run_times": {"this_property": ["r²SCAN+U+rVV10 single point with band energies, 5 runs (18 atoms, 108 k-points, spin-polarised): from 15 s (bands at 2 k-points) to 87 s (bands at 320 k-points) on 16 vCPUs (Intel Xeon), summing to 4.7 min.", "BoltzTraP2, band interpolation and Boltzmann transport (18 atoms, 18 bands, 89 irreducible k-points): 9 s on 4 vCPUs (Intel Xeon).", "Together these used 75 vCPU-minutes."]}}